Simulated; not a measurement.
{"formula": "CaAgSeF", "space_group": "P4/nmm", "property": "band gap", "method": {"name": "HSE06, without phonons or spin–orbit coupling, but for the values that name the coupling", "program": "dft", "known_error": "In our tests on 80 compounds of Cu or Ag, HSE06 missed the measured gap by 0.35 eV on average, and was usually too narrow."}, "structure": {"origin_choice": 2, "cell": {"a": 3.991, "c": 9.229}, "sites": [["Ag", "2a", 0.75, 0.25, 0], ["Ca", "2c", 0.25, 0.25, 0.3624], ["Se", "2c", 0.25, 0.25, 0.7899], ["F", "2b", 0.75, 0.25, 0.5]], "relaxed_in": "r²SCAN", "starting_structure": "a calculated one, made by putting other elements into a structure from the Materials Project or the Crystallography Open Database and relaxing it with the learned potential PET-OMat"}, "values": {"band_gap_eV": 2.05, "gap_type": "direct", "valence_top_at": "Γ", "conduction_bottom_at": "Γ", "least_direct_gap_eV": 2.05, "band_gap_with_spin_orbit_eV": 1.96}, "ground_state": {"method": "r²SCAN", "program": "dft", "energy_above_hull_meV_per_atom": 21, "band_gap_eV": 1.57, "magnetic_order": "none"}, "notes_on_the_results": {"notes": ["The gap with spin–orbit coupling is HSE06's, less the 0.09 eV that the coupling takes from the gap in r²SCAN on this structure."]}, "run_times": {"this_property": ["HSE06 single point (8 atoms, 64 k-points): 12 s on 16 vCPUs (AMD EPYC).", "r²SCAN+SOC single point with band energies (8 atoms, 64 k-points, with a search for the band edges over many further k-points): 14 s on 16 vCPUs (AMD EPYC).", "Together these used 6.9 vCPU-minutes.", "Of these, the runs added for a study of the band edges with spin–orbit coupling (methods run: r²SCAN+SOC) used 3.7 vCPU-minutes.", "A calculation may also rest on runs that weren't added for it."]}}